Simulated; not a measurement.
{"series": "surface segregation, as the top layers change (dopant: Ge; crystal: Si; face: (001)-2×1; cover: none)", "what_changes": "the top layers", "about": "These values are gathered from the members' own records, and the series may have further members that aren't given here. A pair of members is compared in the methods that have both. The methods disagree on it if two put it in opposite orders, each by more than any stated margin, and it's otherwise too close to tell if one is within that margin. Signs are counted likewise. A percentage is null where the mean size is within the margin. Agreement between methods doesn't show that they're right.", "quantities": [{"quantity": "the segregation energy from a deep layer to the lowest site in the outermost layer of the atoms that it replaces, with any cover left in place, in eV", "methods_and_checks": ["Plane-wave PAW DFT on slabs in the DFT code, with no zero-point terms. The structures were relaxed with r²SCAN+rVV10, and any other method is a single point on those. This sort of step missed our check against measurements. Against 6 measured segregation enthalpies on Si(001) and Ge(001), r²SCAN+rVV10 was off by 0.29 eV on average (53% of their mean size), and too low in 4. On the same structures the error was 0.30 eV (53%) in HSE06-D3(BJ), 0.26 eV (47%) in rev-vdW-DF2, 0.28 eV (51%) in RPBE. Of 9 differences over 0.3 eV between those cases, r²SCAN+rVV10 had the right sign in 8, and was off by 0.39 eV (72%) on average. The references are all one laboratory's, from growth that may not have reached equilibrium, and no compound was checked. RPBE has no dispersion term, so can put a state that dispersion binds, as it does a large adsorbed molecule, far too high. The methods' agreement is therefore also counted without it. "], "members": [{"member": "the crystal's own", "r²SCAN+rVV10": -0.34, "HSE06-D3(BJ)": -0.33, "rev-vdW-DF2": -0.41, "RPBE": -0.43}, {"member": "with its top layer of As, where the dopant replaces only Si, whose outermost layer is the buried second one", "r²SCAN+rVV10": -0.01, "HSE06-D3(BJ)": -0.02, "rev-vdW-DF2": -0.05, "RPBE": -0.05, "ωB97M-V": 0.03}, {"member": "with its top layer of Ge, where the dopant replaces only Si, whose outermost layer is the buried second one", "r²SCAN+rVV10": -0.05, "HSE06-D3(BJ)": -0.06, "rev-vdW-DF2": -0.1, "RPBE": -0.09}, {"member": "with its top layer of P, where the dopant replaces only Si, whose outermost layer is the buried second one", "r²SCAN+rVV10": 0.03, "HSE06-D3(BJ)": 0.02, "rev-vdW-DF2": -0.02, "RPBE": -0.03}, {"member": "with its top layer of Sb, where the dopant replaces only Si, whose outermost layer is the buried second one", "note": "Its own record lists a doubt.", "r²SCAN+rVV10": -0.05, "HSE06-D3(BJ)": -0.05, "rev-vdW-DF2": -0.07, "RPBE": -0.06, "ωB97M-V": -0.02}, {"member": "with its top two layers of Ge, where the dopant replaces only Si, whose outermost layer is the buried third one", "r²SCAN+rVV10": -0.03, "HSE06-D3(BJ)": -0.03, "rev-vdW-DF2": -0.06, "RPBE": -0.06}], "agreement": {"margin": 0.03, "all methods but RPBE": {"on_each_member's_sign": {"agree": 2, "disagree": 0, "too_close_to_tell": 4}, "on_each_pair's_order": {"agree": 9, "disagree": 0, "too_close_to_tell": 6}}, "all methods": {"on_each_member's_sign": {"agree": 2, "disagree": 0, "too_close_to_tell": 4}, "on_each_pair's_order": {"agree": 7, "disagree": 0, "too_close_to_tell": 8}}, "HSE06-D3(BJ) against r²SCAN+rVV10": {"on_each_member's_sign": {"agree": 3, "disagree": 0, "too_close_to_tell": 3}, "on_each_pair's_order": {"agree": 10, "disagree": 0, "too_close_to_tell": 5}, "mean_difference": -0.00333, "mean_absolute_difference_as_percent_of_the_mean_size": 7.8, "mean_absolute_difference_in_changes_between_members_as_percent_of_their_mean_size": 7.0}, "rev-vdW-DF2 against r²SCAN+rVV10": {"on_each_member's_sign": {"agree": 3, "disagree": 0, "too_close_to_tell": 3}, "on_each_pair's_order": {"agree": 9, "disagree": 0, "too_close_to_tell": 6}, "mean_difference": -0.0433, "mean_absolute_difference_as_percent_of_the_mean_size": 51.0, "mean_absolute_difference_in_changes_between_members_as_percent_of_their_mean_size": 16.1}, "ωB97M-V against r²SCAN+rVV10": {"on_each_member's_sign": {"agree": 0, "disagree": 0, "too_close_to_tell": 2}, "on_each_pair's_order": {"agree": 1, "disagree": 0}, "mean_difference": 0.035, "mean_absolute_difference_as_percent_of_the_mean_size": 116.7, "mean_absolute_difference_in_changes_between_members_as_percent_of_their_mean_size": 25.0}, "RPBE against r²SCAN+rVV10": {"on_each_member's_sign": {"agree": 3, "disagree": 0, "too_close_to_tell": 3}, "on_each_pair's_order": {"agree": 7, "disagree": 0, "too_close_to_tell": 8}, "mean_difference": -0.045, "mean_absolute_difference_as_percent_of_the_mean_size": 52.9, "mean_absolute_difference_in_changes_between_members_as_percent_of_their_mean_size": 24.6}}}, {"quantity": "the segregation energy from a deep layer to the lowest site in the second outermost layer of the atoms that it replaces, with any cover left in place, in eV", "methods_and_checks": ["Plane-wave PAW DFT on slabs in the DFT code, with no zero-point terms. The structures were relaxed with r²SCAN+rVV10, and any other method is a single point on those. This sort of step missed our check against measurements. Against 6 measured segregation enthalpies on Si(001) and Ge(001), r²SCAN+rVV10 was off by 0.29 eV on average (53% of their mean size), and too low in 4. On the same structures the error was 0.30 eV (53%) in HSE06-D3(BJ), 0.26 eV (47%) in rev-vdW-DF2, 0.28 eV (51%) in RPBE. Of 9 differences over 0.3 eV between those cases, r²SCAN+rVV10 had the right sign in 8, and was off by 0.39 eV (72%) on average. The references are all one laboratory's, from growth that may not have reached equilibrium, and no compound was checked. RPBE has no dispersion term, so can put a state that dispersion binds, as it does a large adsorbed molecule, far too high. The methods' agreement is therefore also counted without it. "], "members": [{"member": "the crystal's own", "r²SCAN+rVV10": -0.01, "HSE06-D3(BJ)": -0.02, "rev-vdW-DF2": -0.05, "RPBE": -0.04}, {"member": "with its top layer of As, where the dopant replaces only Si, whose outermost layer is the buried second one", "r²SCAN+rVV10": -0.05, "HSE06-D3(BJ)": -0.06, "rev-vdW-DF2": -0.07, "RPBE": -0.07, "ωB97M-V": -0.06}, {"member": "with its top layer of Ge, where the dopant replaces only Si, whose outermost layer is the buried second one", "r²SCAN+rVV10": -0.02, "HSE06-D3(BJ)": -0.03, "rev-vdW-DF2": -0.04, "RPBE": -0.04}, {"member": "with its top layer of P, where the dopant replaces only Si, whose outermost layer is the buried second one", "r²SCAN+rVV10": -0.07, "HSE06-D3(BJ)": -0.08, "rev-vdW-DF2": -0.09, "RPBE": -0.09}, {"member": "with its top layer of Sb, where the dopant replaces only Si, whose outermost layer is the buried second one", "note": "Its own record lists a doubt.", "r²SCAN+rVV10": -0.03, "HSE06-D3(BJ)": -0.03, "rev-vdW-DF2": -0.04, "RPBE": -0.04, "ωB97M-V": -0.03}, {"member": "with its top two layers of Ge, where the dopant replaces only Si, whose outermost layer is the buried third one", "r²SCAN+rVV10": -0.03, "HSE06-D3(BJ)": -0.02, "rev-vdW-DF2": -0.03, "RPBE": -0.03}], "agreement": {"margin": 0.03, "all methods but RPBE": {"on_each_member's_sign": {"agree": 2, "disagree": 0, "too_close_to_tell": 4}, "on_each_pair's_order": {"agree": 4, "disagree": 0, "too_close_to_tell": 11}}, "all methods": {"on_each_member's_sign": {"agree": 2, "disagree": 0, "too_close_to_tell": 4}, "on_each_pair's_order": {"agree": 4, "disagree": 0, "too_close_to_tell": 11}}, "HSE06-D3(BJ) against r²SCAN+rVV10": {"on_each_member's_sign": {"agree": 2, "disagree": 0, "too_close_to_tell": 4}, "on_each_pair's_order": {"agree": 5, "disagree": 0, "too_close_to_tell": 10}, "mean_difference": -0.005, "mean_absolute_difference_as_percent_of_the_mean_size": 23.8, "mean_absolute_difference_in_changes_between_members_as_percent_of_their_mean_size": null}, "rev-vdW-DF2 against r²SCAN+rVV10": {"on_each_member's_sign": {"agree": 2, "disagree": 0, "too_close_to_tell": 4}, "on_each_pair's_order": {"agree": 4, "disagree": 0, "too_close_to_tell": 11}, "mean_difference": -0.0183, "mean_absolute_difference_as_percent_of_the_mean_size": 52.4, "mean_absolute_difference_in_changes_between_members_as_percent_of_their_mean_size": null}, "ωB97M-V against r²SCAN+rVV10": {"on_each_member's_sign": {"agree": 1, "disagree": 0, "too_close_to_tell": 1}, "on_each_pair's_order": {"agree": 0, "disagree": 0, "too_close_to_tell": 1}, "mean_difference": -0.005, "mean_absolute_difference_as_percent_of_the_mean_size": 12.5, "mean_absolute_difference_in_changes_between_members_as_percent_of_their_mean_size": null}, "RPBE against r²SCAN+rVV10": {"on_each_member's_sign": {"agree": 2, "disagree": 0, "too_close_to_tell": 4}, "on_each_pair's_order": {"agree": 4, "disagree": 0, "too_close_to_tell": 11}, "mean_difference": -0.0167, "mean_absolute_difference_as_percent_of_the_mean_size": 47.6, "mean_absolute_difference_in_changes_between_members_as_percent_of_their_mean_size": null}}}]}